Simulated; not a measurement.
{"formula": "Sc3Ti4", "space_group": "P6_3/m", "property": "Bader charges", "method": {"name": "r²SCAN, with Bader's analysis of the density", "program": "our DFT code", "known_error": "In our tests on over 100 crystals, our DFT code's and VASP's mean charges of an element differed by 0.01 e in the median, and by about 0.3 e at most, in perchlorates, where our DFT code's match a calculation with all the electrons."}, "notes": ["Sites are numbered by element in the order of the structure's list, and are given only where an element's atoms differ by 0.05 e or more.", "A Bader charge is not an oxidation state: in a salt it's usually smaller, and in an alloy it also counts how the atoms share the space.", "Our own script averages the atoms' charges, and gives any maximum of the density on a bond between two like atoms of a non-metal or metalloid to those atoms.", "Electrons between the atoms, as in an electride, count as an atom's unless the density has a maximum there.", "The remaining notes are on the crystal's structure and ground state.", "r²SCAN can give a metal moments that are too large, or that the real one lacks, and can choose the wrong order."], "caution": "The crystal's structure or ground state is in some doubt; see the notes after the results.", "structure": {"cell": {"a": 8.235, "c": 4.859}, "sites": [["Sc", "6h", 0.4603, 0.0907, 0.25], ["Ti", "2c", "1/3", "2/3", 0.25], ["Ti", "6h", 0.0458, 0.8232, 0.25]], "relaxed_in": "r²SCAN", "starting_structure": "a calculated one from the Open Quantum Materials Database"}, "values": {"mean_charges_e": {"Sc": 1.04, "Ti": -0.78}, "charges_of_unlike_sites_e": {"Ti1": -1.5, "Ti2": -0.54}, "mean_basin_volumes_Å3": {"Sc": 14.6, "Ti": 24.7}}, "ground_state": {"method": "r²SCAN", "program": "our DFT code", "energy_above_hull_meV_per_atom": 84, "magnetic_order": "antiferromagnetic"}, "notes_on_the_results": {"notes": ["The remaining notes are on the crystal's structure and ground state.", "In its magnetic order, a distortion strains the crystal by up to 0.5% and shifts atoms by up to 0.02 Å, which is averaged out in the structure that is given."]}, "run_times": {"this_property": ["Our DFT code, r²SCAN single point with Bader charges (28 atoms, 180 k-points, spin-polarised): 4.3 min on 16 vCPUs (Intel Xeon)."]}}